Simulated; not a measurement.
{"formula": "TaVW3", "space_group": "Cmcm", "property": "Bader charges", "method": {"name": "r²SCAN, with Bader's analysis of the density", "program": "our DFT code", "known_error": "In our tests on over 100 crystals, our DFT code's and VASP's mean charges of an element differed by 0.01 e in the median, and by about 0.3 e at most, in perchlorates, where our DFT code's match a calculation with all the electrons."}, "notes": ["Sites are numbered by element in the order of the structure's list, and are given only where an element's atoms differ by 0.05 e or more.", "A Bader charge is not an oxidation state: in a salt it's usually smaller, and in an alloy it also counts how the atoms share the space.", "Our own script averages the atoms' charges, and gives any maximum of the density on a bond between two like atoms of a non-metal or metalloid to those atoms.", "Electrons between the atoms, as in an electride, count as an atom's unless the density has a maximum there.", "The values leave out spin–orbit coupling."], "values": {"mean_charges_e": {"Ta": 0.62, "V": 0.79, "W": -0.47}, "charges_of_unlike_sites_e": {"W1": -0.33, "W2": -0.54, "W3": -0.53}, "mean_basin_volumes_Å3": {"Ta": 14.4, "V": 10.4, "W": 17.9}}, "structure": {"cell": {"a": 4.46, "b": 15.723, "c": 4.471}, "sites": [["Ta", "4c", 0, 0.0526, 0.25], ["V", "4c", 0, 0.2491, 0.25], ["W", "4c", 0, 0.4468, 0.25], ["W", "4c", 0, 0.6543, 0.25], ["W", "4c", 0, 0.8469, 0.25]], "relaxed_in": "r²SCAN", "starting_structure": "a calculated one from the Alexandria database"}, "ground_state": {"method": "r²SCAN", "program": "our DFT code", "energy_above_hull_meV_per_atom": 46, "magnetic_order": "none"}, "run_times": {"this_property": ["Our DFT code, r²SCAN single point with Bader charges (10 atoms, 576 k-points): 68 s on 4 vCPUs (AMD EPYC)."]}}